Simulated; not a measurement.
{"formula": "KTa(PO4)2", "space_group": "P-3", "property": "electric field gradients and quadrupole couplings", "method": {"name": "r²SCAN", "program": "dft", "known_error": "In our tests on 74 crystals, 83 quadrupole couplings of various elements lay typically 10% from the measured ones, and within 25% four times in five, though small ones can be far off."}, "notes": ["The gradients are for atoms at rest. Vzz is the tensor's principal value of largest size. A coupling is the size of eQVzz/h, for the isotope's tabulated quadrupole moment Q (Stone, IAEA, INDC(NDS)-0833, 2021). A site's number counts its element's sites in the structure's order.", "Spin–orbit coupling is left out, which can move the gradients at and beside Ta. In our tests it moved some heavy elements' by next to nothing, and Bi's in Bi₂Se₃ by over half.", "The remaining notes are on the crystal's structure and ground state.", "In a wide-gap oxide of Ti, V, Nb, Ta, Mo or W, the gap in r²SCAN is typically 0 to 15% below the measured edge of absorption, by our tests."], "values": {"sites": {"K": {"Vzz_1e21_V_per_m2": 2.4, "asymmetry": 0.0, "Vzz_axis": "along c", "isotope": "39K", "quadrupole_coupling_size_MHz": 3.5, "highest_NQR_line_MHz": 1.75}, "Ta": {"Vzz_1e21_V_per_m2": -1.71, "asymmetry": 0.0, "isotope": "181Ta", "quadrupole_coupling_size_MHz": 131, "highest_NQR_line_MHz": 28.0}, "P": {"Vzz_1e21_V_per_m2": -5.8, "asymmetry": 0.0}, "O1": {"Vzz_1e21_V_per_m2": 7.11, "asymmetry": 0.0, "isotope": "17O", "quadrupole_coupling_size_MHz": 4.4, "highest_NQR_line_MHz": 1.32}, "O2": {"Vzz_1e21_V_per_m2": 9.5, "asymmetry": 0.03, "isotope": "17O", "quadrupole_coupling_size_MHz": 5.88, "highest_NQR_line_MHz": 1.76}}}, "structure": {"cell": {"a": 5.023, "c": 8.233}, "sites": [["K", "1a", 0, 0, 0], ["Ta", "1b", 0, 0, 0.5], ["P", "2d", "1/3", "2/3", 0.2857], ["O", "2d", "1/3", "2/3", 0.1065], ["O", "6g", 0.0926, 0.3517, 0.36]], "relaxed_in": "r²SCAN", "starting_structure": "a calculated one from the Open Quantum Materials Database"}, "ground_state": {"method": "r²SCAN", "program": "dft", "energy_above_hull_meV_per_atom": 0, "magnetic_order": "none"}, "run_times": {"this_property": ["r²SCAN single point with electric field gradients (12 atoms, 288 k-points): 16 s on 4 vCPUs (Intel Xeon)."]}}